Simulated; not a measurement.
{"material": "amorphous SiO₂/largely crystalline HfO₂ with an oxide layer of 50% Rb and 50% Ta", "family": "dipole layers between amorphous silica and largely crystalline hafnia", "design": {"dopant": "Rb", "codopant": "Ta", "share": 50}, "added_cations_1e14_per_cm2": {"Rb": 3.63, "Ta": 3.63}, "method": "Learned potentials made this structure. NEP89 quenched the two films, and PET-MAD relaxed them, and then, with every mass set to 25 u, melted the middle of the stack at 5000 K, held it at 3200 K for 4.5 ps, cooled it to 1400 K in 9 ps and then to 100 K, and relaxed it. r²SCAN at 500 eV (PAW, Γ point, dipole correction) then relaxed it for up to 12 steps, towards 0.12 eV/Å. Atoms tagged 0 stayed where the potentials put them, and those tagged 2 moved as one body. The undoped stacks' and crystalline oxides' values were calculated beforehand in the DFT code, with the same PAW files. A threshold shift is the vacuum step of a blank, which is the same stack with a layer of HfO₂, less this stack's.", "check_against_measurements": "This method missed its check: for six elements, differences between mean shifts were 0.32 V off, where 0.25 was allowed and predicting no change gives 0.44. That supports a large change's direction, and not its size. The other quantities are unchecked. No measured shift was compared for Rb.", "limits": "There is no silicon channel, gate metal or fixed charge, and the layer was put at the interface by hand. The potentials have no explicit long-range electrostatics. PET-MAD's energies favour large dipoles more than r²SCAN's do, so it probably exaggerates differences between layers. The slab's free faces can set its gap. The melt's height is fixed by an assumed volume for each oxide, which the added thickness mostly repeats.", "note": "This is one small glass. Its step scatters from glass to glass by 0.6 to 1.2 V, depending on the layer, so only the mean of many is a prediction. A state's shares are as the DFT code divides it among the atoms, and another division would give other shares.", "zero_of_the_shifts": "The blank only adds HfO₂ to HfO₂, which should shift nothing, yet its vacuum step lies 0.26 ± 0.05 V from that of the stack with no layer, for an unknown cause. So the zero of these shifts is unsure by about that much, and those from the blank were mostly more negative than the measured ones.", "threshold_shift_of_all_cells_V": {"mean": -1.18, "standard_error": 0.084, "cells": 128, "mean_from_the_stack_with_no_layer": -0.916}, "r2SCAN": {"vacuum_step_hafnia_less_silica_eV": -0.027, "slab_gap_eV": 3.839, "highest_filled_state_shares": {"O": 0.95, "Si": 0.0, "Hf": 0.04, "Ta": 0.01, "Rb": 0.0}, "lowest_empty_state_shares": {"O": 0.44, "Si": 0.08, "Hf": 0.01, "Ta": 0.44, "Rb": 0.03}, "threshold_shift_V": -1.59, "largest_force_left_eV_per_angstrom": 0.071, "dopants": {"Rb": {"effective_coordination_number": 5.35, "oxygen_bond_angstrom": 2.895, "share_of_its_oxygens_on_Si": 0.33, "share_of_its_oxygens_on_Hf": 0.52}, "Ta": {"effective_coordination_number": 5.02, "oxygen_bond_angstrom": 1.936, "share_of_its_oxygens_on_Si": 0.21, "share_of_its_oxygens_on_Hf": 0.58}}, "Si_O_Si_bridges": 45, "oxygens_on_one_Si": 6, "O_O_bonds": 0}, "structure_from_the_learned_potentials": {"cell_angstrom": [10.5, 10.5, 30.0], "elements": "O O O O Si O Si O O O O O Si O O Si Si Si O Si Si O O O Si O Si O O Si O O O Si O O O O O Si Si O O Si O O O O O Si Si O O O O O O Si Si O Si O O O Si Si O O Si O O Si O O Hf Hf O O O O O O O O O Hf Hf O Hf O Hf Hf Hf Hf O O Hf O Hf O O O O O O O O Hf Hf O Hf Hf Hf O O O Hf O O O O O O Hf O Hf O O O O O O Hf Hf O O O Hf O O O O Hf Hf O O O Ta O O O Ta Rb O Ta Rb Ta O Rb O O O Rb O", "tags": "10110000110111101011100100001110110111110001000101110100000011100101001011211212112221121211122221221211121222221122222121121111121221211112221211111111111111111111", "positions_angstrom": [[4.027, 8.622, 10.141], [8.443, 6.073, 7.99], [6.63, 6.019, 13.008], [5.169, 10.222, 11.988], [9.724, 2.888, 8.471], [2.887, 0.908, 8.175], [4.263, 3.494, 7.143], [10.034, 6.24, 5.98], [0.708, 9.112, 10.346], [0.297, 0.751, 11.878], [4.219, 4.968, 6.476], [9.068, 5.78, 10.82], [3.285, 1.886, 9.402], [5.295, 6.32, 10.606], [1.714, 7.028, 13.123], [7.697, 0.242, 6.001], [0.439, 2.048, 10.896], [8.454, 5.959, 6.356], [6.883, 1.716, 11.025], [3.059, 6.69, 12.43], [5.456, 5.485, 12.034], [3.634, 6.554, 8.338], [2.22, 6.694, 6.174], [8.286, 3.61, 12.098], [1.938, 1.7, 7.089], [7.77, 4.581, 5.766], [6.352, 8.117, 6.26], [4.83, 7.526, 6.116], [7.462, 4.089, 9.641], [5.83, 0.537, 10.73], [5.713, 3.935, 11.628], [3.028, 2.708, 6.387], [8.895, 8.805, 9.186], [8.662, 5.21, 9.352], [8.655, 2.882, 7.284], [9.7, 1.916, 9.807], [4.107, 7.94, 12.658], [4.015, 5.427, 12.831], [2.011, 2.087, 10.391], [7.091, 3.319, 11.063], [7.491, 9.409, 8.644], [9.236, 10.458, 5.557], [0.541, 7.594, 8.075], [0.836, 9.683, 11.884], [6.641, 9.567, 5.528], [3.904, 3.24, 8.736], [10.012, 4.357, 9.106], [6.652, 9.917, 9.922], [6.643, 8.289, 7.843], [3.958, 6.992, 9.871], [7.2, 6.087, 14.59], [2.469, 9.859, 12.045], [7.672, 0.173, 7.635], [0.007, 8.811, 12.974], [0.144, 10.117, 7.842], [0.609, 8.67, 5.673], [5.844, 3.1, 6.972], [0.024, 8.908, 8.923], [0.727, 7.261, 6.474], [7.322, 1.73, 5.448], [9.574, 4.593, 11.912], [0.282, 3.495, 11.633], [2.74, 6.498, 10.828], [1.306, 0.767, 5.917], [0.179, 10.134, 6.212], [3.912, 9.213, 11.683], [0.671, 2.4, 7.89], [9.976, 5.384, 13.189], [3.73, 6.478, 6.741], [7.495, 7.1, 5.714], [4.516, 1.173, 10.104], [7.357, 3.101, 6.355], [5.025, 5.52, 20.798], [7.47, 2.323, 20.334], [7.406, 7.176, 24.123], [1.257, 3.422, 20.473], [1.183, 5.507, 14.972], [8.554, 1.926, 24.551], [5.251, 4.023, 18.555], [8.88, 3.677, 22.738], [10.305, 1.935, 21.017], [7.508, 8.992, 20.342], [3.304, 5.422, 24.549], [0.906, 3.673, 22.545], [0.867, 8.925, 24.504], [0.726, 0.211, 20.441], [4.822, 7.709, 16.696], [8.555, 8.924, 24.551], [6.686, 0.561, 20.54], [6.154, 3.678, 22.539], [3.788, 0.262, 19.787], [3.588, 5.437, 19.176], [6.565, 4.079, 20.119], [7.406, 3.676, 24.125], [3.31, 8.929, 24.548], [6.113, 8.927, 24.492], [4.746, 8.928, 23.018], [3.001, 7.588, 16.156], [9.997, 8.926, 23.029], [3.309, 1.926, 24.547], [0.42, 7.754, 15.801], [3.625, 3.676, 22.73], [8.572, 6.969, 14.523], [10.276, 8.876, 20.922], [10.473, 3.562, 19.037], [3.63, 7.177, 22.738], [3.428, 1.136, 18.016], [4.745, 1.928, 23.018], [7.409, 0.175, 24.125], [0.865, 1.928, 24.506], [9.997, 1.927, 23.03], [2.159, 3.675, 24.128], [9.032, 8.905, 19.046], [10.019, 7.221, 18.991], [8.878, 7.179, 22.733], [6.109, 5.427, 24.495], [2.159, 7.176, 24.129], [6.156, 7.175, 22.537], [0.908, 7.179, 22.544], [6.049, 6.847, 15.449], [3.629, 0.179, 22.731], [7.767, 4.228, 18.291], [5.064, 9.612, 16.435], [2.164, 0.176, 24.13], [4.927, 1.592, 20.904], [1.067, 7.125, 20.391], [1.877, 2.446, 16.138], [0.002, 5.456, 17.31], [7.176, 1.836, 16.972], [0.861, 5.43, 24.497], [2.723, 3.598, 19.031], [8.551, 5.429, 24.548], [4.743, 5.426, 23.02], [9.406, 5.193, 18.978], [6.113, 1.929, 24.492], [4.885, 8.995, 20.894], [10.286, 5.492, 20.859], [6.452, 3.622, 16.841], [7.554, 5.882, 20.158], [8.882, 0.176, 22.739], [0.908, 0.175, 22.549], [6.157, 0.175, 22.538], [6.109, 7.406, 20.415], [9.993, 5.429, 23.024], [5.079, 7.061, 18.616], [5.759, 0.154, 18.876], [3.103, 5.025, 17.046], [6.753, 10.473, 16.697], [4.706, 2.977, 16.062], [10.12, 10.485, 18.765], [7.318, 4.619, 15.289], [3.22, 2.858, 17.247], [7.672, 9.012, 12.788], [2.261, 1.538, 20.422], [1.588, 6.232, 16.647], [2.755, 3.084, 13.616], [0.057, 7.007, 14.14], [7.376, 10.424, 15.046], [1.656, 10.086, 16.549], [2.252, 9.407, 19.943], [2.297, 5.436, 20.728], [2.137, 6.829, 18.646], [9.788, 3.018, 16.033], [7.798, 9.116, 17.496]]}, "structure_after_r2SCAN": {"cell_angstrom": [10.5, 10.5, 30.0], "elements": "O O O O Si O Si O O O O O Si O O Si Si Si O Si Si O O O Si O Si O O Si O O O Si O O O O O Si Si O O Si O O O O O Si Si O O O O O O Si Si O Si O O O Si Si O O Si O O Si O O Hf Hf O O O O O O O O O Hf Hf O Hf O Hf Hf Hf Hf O O Hf O Hf O O O O O O O O Hf Hf O Hf Hf Hf O O O Hf O O O O O O Hf O Hf O O O O O O Hf Hf O O O Hf O O O O Hf Hf O O O Ta O O O Ta Rb O Ta Rb Ta O Rb O O O Rb O", "tags": "10110000110111101011100100001110110111110001000101110100000011100101001011211212112221121211122221221211121222221122222121121111121221211112221211111111111111111111", "positions_angstrom": [[3.974, 8.674, 10.124], [8.443, 6.073, 7.99], [6.416, 6.285, 13.084], [5.182, 10.166, 11.99], [9.724, 2.888, 8.471], [2.887, 0.908, 8.175], [4.263, 3.494, 7.143], [10.034, 6.24, 5.98], [0.734, 9.204, 10.306], [0.265, 0.86, 11.885], [4.219, 4.968, 6.476], [9.056, 5.787, 10.851], [3.256, 1.9, 9.415], [5.24, 6.406, 10.617], [1.416, 6.767, 12.897], [7.697, 0.242, 6.001], [0.412, 2.162, 10.916], [8.454, 5.959, 6.356], [6.783, 1.776, 11.057], [2.852, 6.691, 12.323], [5.366, 5.614, 12.068], [3.634, 6.554, 8.338], [2.22, 6.694, 6.174], [8.249, 3.61, 12.125], [1.938, 1.7, 7.089], [7.77, 4.581, 5.766], [6.352, 8.117, 6.26], [4.83, 7.526, 6.116], [7.447, 4.113, 9.66], [5.795, 0.541, 10.744], [5.72, 4.078, 11.685], [3.028, 2.708, 6.387], [8.896, 8.798, 9.17], [8.667, 5.215, 9.376], [8.655, 2.882, 7.284], [9.686, 1.958, 9.824], [3.803, 7.988, 12.654], [3.875, 5.489, 12.751], [1.966, 2.183, 10.363], [7.041, 3.379, 11.097], [7.491, 9.409, 8.644], [9.236, 10.458, 5.557], [0.541, 7.594, 8.075], [0.847, 9.816, 11.825], [6.641, 9.567, 5.528], [3.904, 3.24, 8.736], [10.012, 4.357, 9.106], [6.645, 9.973, 9.892], [6.643, 8.289, 7.843], [3.924, 7.046, 9.853], [6.98, 6.638, 14.617], [2.465, 10.048, 11.97], [7.672, 0.173, 7.635], [0.034, 8.922, 12.877], [0.144, 10.117, 7.842], [0.609, 8.67, 5.673], [5.844, 3.1, 6.972], [0.024, 8.908, 8.923], [0.727, 7.261, 6.474], [7.322, 1.73, 5.448], [9.494, 4.658, 12.028], [0.235, 3.592, 11.688], [2.654, 6.534, 10.708], [1.306, 0.767, 5.917], [0.179, 10.134, 6.212], [3.851, 9.261, 11.67], [0.671, 2.4, 7.89], [9.744, 5.406, 13.374], [3.73, 6.478, 6.741], [7.495, 7.1, 5.714], [4.447, 1.16, 10.157], [7.357, 3.101, 6.355], [4.744, 6.507, 20.919], [7.155, 3.286, 20.502], [7.101, 8.178, 24.232], [0.975, 4.401, 20.605], [0.948, 5.975, 15.192], [8.249, 2.929, 24.659], [5.017, 4.954, 18.763], [8.575, 4.68, 22.846], [9.988, 2.933, 21.105], [7.166, 9.987, 20.422], [2.999, 6.425, 24.657], [0.601, 4.676, 22.654], [0.562, 9.928, 24.612], [0.359, 1.198, 20.56], [4.675, 8.454, 16.69], [8.25, 9.927, 24.66], [6.354, 1.539, 20.648], [5.85, 4.681, 22.647], [3.447, 1.133, 20.007], [3.329, 6.348, 19.282], [6.314, 5.082, 20.312], [7.101, 4.679, 24.233], [3.005, 9.932, 24.656], [5.809, 9.93, 24.601], [4.441, 9.931, 23.126], [2.862, 8.26, 16.148], [9.693, 9.929, 23.137], [3.004, 2.929, 24.656], [0.33, 8.35, 15.547], [3.32, 4.679, 22.839], [8.443, 7.355, 14.411], [9.893, 9.886, 21.035], [10.279, 4.593, 19.115], [3.325, 8.179, 22.846], [3.044, 1.928, 18.224], [4.44, 2.931, 23.126], [7.104, 1.178, 24.233], [0.56, 2.93, 24.614], [9.692, 2.93, 23.138], [1.854, 4.677, 24.236], [8.728, 9.866, 19.169], [9.79, 8.241, 19.088], [8.573, 8.182, 22.841], [5.804, 6.43, 24.604], [1.854, 8.179, 24.237], [5.851, 8.177, 22.645], [0.603, 8.182, 22.653], [5.951, 7.658, 15.368], [3.324, 1.182, 22.84], [7.529, 5.166, 18.499], [4.71, 10.371, 16.629], [1.859, 1.178, 24.238], [4.595, 2.533, 21.008], [0.85, 8.194, 20.478], [1.59, 3.215, 16.362], [-0.329, 6.478, 17.387], [6.992, 2.659, 17.353], [0.556, 6.433, 24.605], [2.533, 4.47, 19.273], [8.247, 6.432, 24.656], [4.438, 6.428, 23.128], [9.157, 6.203, 19.108], [5.808, 2.932, 24.6], [4.558, 9.974, 20.994], [10.001, 6.481, 20.969], [6.212, 4.4, 17.126], [7.275, 6.93, 20.26], [8.577, 1.179, 22.847], [0.603, 1.178, 22.657], [5.852, 1.178, 22.647], [5.81, 8.38, 20.508], [9.688, 6.432, 23.132], [4.826, 7.948, 18.661], [5.413, 1.096, 18.977], [2.809, 5.785, 17.207], [6.345, 11.372, 16.95], [4.472, 3.651, 16.381], [9.818, 11.427, 18.842], [7.024, 5.289, 15.511], [2.92, 3.662, 17.467], [7.876, 9.997, 13.407], [1.934, 2.433, 20.575], [1.35, 7.06, 16.752], [2.289, 3.585, 13.84], [-0.084, 7.214, 14.099], [6.82, 11.491, 15.245], [1.475, 10.774, 16.689], [1.867, 10.223, 20.163], [2.025, 6.48, 20.806], [1.851, 7.736, 18.647], [9.52, 3.863, 16.322], [7.499, 10.014, 17.57]]}, "run_times": ["melt and quench of 2 cells with the learned potential PET-MAD, 64 runs (164 atoms): 2,657 to 6,683 s each on 4 vCPUs (AMD EPYC, Intel Xeon).", "r²SCAN relaxation, 128 runs (164 atoms): 102 to 1,099 s each on 16 vCPUs (AMD EPYC, Intel Xeon).", "HSE06 single point, 4 runs (164 atoms): 450 to 1,037 s each on 16 vCPUs (AMD EPYC, Intel Xeon)."]}